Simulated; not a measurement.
{"formula": "Ba2LaAl2Sb4", "space_group": "C2/m", "property": "Bader charges", "method": {"name": "r²SCAN+rVV10, with Bader's analysis of the density", "program": "our DFT code", "known_error": "In our tests on over 100 crystals, our DFT code's and VASP's mean charges of an element differed by 0.01 e in the median, and by about 0.3 e at most, in perchlorates, where our DFT code's match a calculation with all the electrons."}, "notes": ["Sites are numbered by element in the order of the structure's list, and are given only where an element's atoms differ by 0.05 e or more.", "A Bader charge is not an oxidation state: in a salt it's usually smaller, and in an alloy it also counts how the atoms share the space.", "Our own script averages the atoms' charges, and gives any maximum of the density on a bond between two like atoms of a non-metal or metalloid to those atoms.", "Electrons between the atoms, as in an electride, count as an atom's unless the density has a maximum there.", "The values leave out spin–orbit coupling."], "structure": {"cell": {"a": 16.675, "b": 4.649, "c": 8.131, "beta": 109.74}, "sites": [["Ba", "4i", 0.1294, 0, 0.5608], ["La", "2a", 0, 0, 0], ["Al", "4i", 0.3257, 0, 0.0091], ["Sb", "4i", 0.2101, 0, 0.1887], ["Sb", "4i", 0.4791, 0, 0.2599]], "relaxed_in": "r²SCAN+rVV10", "starting_structure": "a calculated one from the Alexandria database"}, "values": {"mean_charges_e": {"Ba": 1.3, "La": 1.53, "Al": 1.4, "Sb": -1.73}, "charges_of_unlike_sites_e": {"Sb1": -1.78, "Sb2": -1.68}, "mean_basin_volumes_Å3": {"Ba": 30.4, "La": 24.1, "Al": 12.8, "Sb": 46.5}}, "ground_state": {"method": "r²SCAN+rVV10", "program": "our DFT code", "energy_above_hull_meV_per_atom": 62, "magnetic_order": "none"}, "run_times": {"this_property": ["Our DFT code, r²SCAN+rVV10 single point with Bader charges (9 atoms, 324 k-points): 21 s on 16 vCPUs (AMD EPYC)."]}}